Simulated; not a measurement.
{"formula": "NaRa2PuO6", "space_group": "Fm-3m", "property": "magnetic ground state among collinear orders", "method": {"name": "r²SCAN", "program": "dft", "known_error": "On compounds of Ce, Yb and the actinides in our tests, it told rightly whether a magnet has a net moment or is an antiferromagnet in 29 of 41, and gave moments to 30 of 43 that have no magnetic order."}, "notes": ["The moments are spins alone, and a site's is that within a sphere whose radius is about 0.4 of its atom's shortest bond.", "The values with spin–orbit coupling rest on a further run, with no atom moved and the spins started along c. All the others leave it out. A small change in an actinide's spin doesn't show that the coupling matters little.", "Nearly all the compounds of Ra from which the hull is built are copies of like elements' compounds, so a missing competing phase is likelier than usual.", "A partly filled 5f shell has several states in r²SCAN, and a calculation can end in one that is up to 0.1 eV per atom above the lowest, with another gap and another ranking of the magnetic orders.", "The moments on plutonium are the spins alone, without the orbital moment, which opposes the spin and is usually as large or larger. The real moments on plutonium, and their order, may be quite different, or they may vanish.", "r²SCAN puts the filled 5f levels of plutonium too high and the empty ones too low, so the real gap may be much wider than r²SCAN's, as it was by 1.5 to 2 eV in our tests of three dioxides.", "With spin–orbit coupling a gap in r²SCAN is usually too narrow, so it needn't be nearer the real one than the gap without."], "caution": "Some of these results are doubtful; see the notes after them.", "values": {"magnetic_order": "antiferromagnetic", "kind_of_order_is_decided_in_this_method": true, "net_moment_μB_per_formula_unit": 0.0, "site_moments_μB": {"Pu": [1.16, -1.16], "O": [0.06, -0.06]}, "with_spin_orbit": {"sizes_of_spin_moments_μB": {"Pu": 1.07}}, "without_it_on_the_same_k_points": {"sizes_of_spin_moments_μB": {"Pu": 1.16}}, "list_of_orders": [{"order": "the ground state's order (spins opposed in 2/3 of the Pu–Pu pairs at 6.12 Å)", "energy_meV_per_magnetic_atom": -0.7}, {"order": "spins opposed in half of the Pu–Pu pairs at 6.12 Å", "energy_meV_per_magnetic_atom": -0.6}, {"order": "parallel spins", "energy_meV_per_magnetic_atom": 0}, {"order": "no moments", "energy_meV_per_magnetic_atom": 684}]}, "structure": {"cell": {"a": 8.654}, "sites": [["Na", "4a", 0, 0, 0], ["Ra", "8c", 0.25, 0.25, 0.25], ["Pu", "4b", 0.5, 0.5, 0.5], ["O", "24e", 0.2691, 0, 0]], "relaxed_in": "r²SCAN", "starting_structure": "a guess, made by putting other elements into another crystal's structure, with its cell estimated from like compounds, by learned potentials and a fit to DFT's volumes"}, "ground_state": {"method": "r²SCAN", "program": "dft", "energy_above_hull_meV_per_atom": 0}, "notes_on_the_results": {"notes": ["By their coarse meshes of k-points, the list's energies can be several meV off.", "The lowest orders that were compared lie within 1 meV per magnetic atom of each other, so in this method the crystal would order only below about 10 K, if at all, unless other pairs of spins couple more strongly.", "Spins are opposed in 2/3 of the Pu–Pu pairs at 6.12 Å and in none at 8.65 Å. The spins form alternating (100) layers, 4.3 Å apart. With its spins parallel, the net moment is 1.00 μB per formula unit, which counts the spin outside the spheres too.", "This is the lowest state found from four collinear starts. The list's distances and energies, per Pu, are from rougher runs with fewer k-points, on the structure relaxed from parallel spins. With the full k-points, and relaxed only where that promised a gain, this state lies 0.7 meV per Pu below parallel spins. Relaxing this order promised next to no gain, so its structure is the one to which the parallel start relaxed. In the list, the state at +684 is a metal."]}}